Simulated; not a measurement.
{"formula": "Ni2In", "space_group": "P6_3/mmc", "property": "relaxed structure and formation energy", "method": {"name": "r²SCAN", "program": "dft", "known_error": "On alloys and other crystals with few anions or none in our tests, it missed measured formation enthalpies by 0.05 eV per atom and volumes by 1.5% on average."}, "notes": ["A learned potential took the relaxation's first steps, and DFT finished it. No distortion of lower symmetry was looked for, except any that an order of spins or orbitals brings, so the crystal may be unstable against one.", "The hull is built from a list of measured and predicted phases of these elements, in the same method. Most of those were relaxed by a learned potential and then loosely by DFT, which in a few left the potential's cell as it was.", "In our tests the cohesive energies of 22 transition metals missed by 0.4 eV per atom on average, and a compound carries its elements' errors in proportion.", "The states at the Fermi level are averaged over about 0.1 eV.", "A label such as Ni1 counts that element's sites, in the structure's order.", "The formation energy is relative to ferromagnetic fcc Ni and tetragonal In.", "A real form can lie above another if it is made at high pressure or temperature. DFT can also misrank two forms, as r²SCAN puts rutile above anatase, and hcp Co above bcc."], "structure": {"cell": {"a": 4.263, "c": 5.187}, "sites": [["Ni", "2a", 0, 0, 0], ["Ni", "2c", "1/3", "2/3", 0.25], ["In", "2d", "1/3", "2/3", 0.75]], "relaxed_in": "r²SCAN", "before_relaxation": {"source": "a measured one from the Crystallography Open Database", "space_group": "P6_3/mmc", "cell": {"a": 4.189, "c": 5.123}, "sites": [["Ni", "2a", 0, 0, 0], ["Ni", "2c", "1/3", "2/3", 0.25], ["In", "2d", "1/3", "2/3", 0.75]]}}, "values": {"formation_energy_eV_per_atom": -0.011, "energy_above_hull_meV_per_atom": 138, "cohesive_energy_eV_per_atom": 3.91, "band_gap_eV": 0.0, "states_at_fermi_level_per_eV_per_atom": 0.49, "unenhanced_sommerfeld_coefficient_mJ_per_K2_per_mol_of_atoms": 1.15, "density_g_per_cm3": 9.45, "volume_Å3_per_atom": 13.6, "magnetic_order": "none", "dimensions_of_bonding": 3, "is_polar": false, "nearest_neighbours_Å": {"Ni–In": 2.46, "Ni–Ni": 2.59}, "neighbours": {"Ni1": "8 Ni (2 at 2.59 and 6 at 2.78 Å) and 6 In at 2.78 Å", "Ni2": "5 In (3 at 2.46 and 2 at 2.59 Å) and 6 Ni at 2.78 Å", "In": "11 Ni (3 at 2.46, 2 at 2.59 and 6 at 2.78 Å)"}, "shortest_distances_of_other_pairs_Å": {"In–In": 3.58}, "lowest_mixture_of_other_formulas": [{"formula": "NiIn", "space_group": "P6/mmm", "share_of_atoms": 0.667, "formation_energy_eV_per_atom": -0.222, "structure_is_from": "the Materials Project"}, {"formula": "Ni", "share_of_atoms": 0.333}], "energy_above_that_mixture_meV_per_atom": 138}, "measured": ["Measured at an unlisted temperature: a = 4.189 Å and c = 5.123 Å (source paper unknown; COD 7063465). The relaxed volume is 4.9% larger.", "Measured: volume 13.56 Å³/atom (diffraction)."], "notes_on_the_results": {"notes": ["Another structure of this formula, one from OQMD in space group Cm, lies 65 meV per atom below the crystal. That structure has a formation energy of −0.076 eV per atom and 13.9 Å³ per atom, and is listed with 9 atoms in its primitive cell. On its own mesh of k-points, that structure's gap is zero in r²SCAN.", "The relaxed crystal is itself among the listed phases, one from the Materials Project, and the Materials Project or the COD lists a sample in its space group.", "No lower state came from starting with parallel or opposed spins."]}, "run_times": {"relaxation_and_ground_state": ["r²SCAN single point, 11 runs: from 3 s (6 atoms, 448 k-points, light settings) to 60 s (6 atoms, 448 k-points, spin-polarised, light settings) on 4 vCPUs, summing to 5.8 min.", "r²SCAN relaxation (6 atoms, 567 k-points, 5 steps): 26 s on 4 vCPUs (AMD EPYC).", "r²SCAN single point with band energies (6 atoms, 648 k-points, bands at 228 k-points): 17 s on 4 vCPUs (Intel Xeon).", "Together these used 26 vCPU-minutes."]}}